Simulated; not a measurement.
{"series": "on α-cristobalite SiO₂(101) with 4.9 single silanols per nm²: first M(OMe)₄ binds at O–H and loses OMe as MeOH; and in this step H₂O replaces the grafted group's OMe with OH, releasing MeOH", "what_changes": "the central atom M", "about": "These values are gathered from the members' own records, and the series may have further members that aren't given here. A pair of members is compared in the methods that have both. The methods disagree on it if two put it in opposite orders, each by more than any stated margin, and it's otherwise too close to tell if one is within that margin. Signs are counted likewise. A percentage is null where the mean size is within the margin. Agreement between methods doesn't show that they're right.", "quantities": [{"quantity": "the barrier from the lowest earlier minimum on the surface to the saddle, in eV", "methods_and_checks": [{"for": ["Ge", "Si", "Ti"], "about": "Plane-wave PAW DFT on slabs in VASP 6.6.1, with no zero-point terms. A learned potential proposed the structures, r²SCAN+rVV10 converged them, and any other method is a single point on those. This sort of step missed our check against measurements. Against 4 measured apparent activation energies, of silanes with silica's OH and of water with Al–CH₃, with zero-point terms added, r²SCAN+rVV10 was off by 0.27 eV on average (31% of their mean size), and too low in 2. On the same structures the error was 0.26 eV (30%) in HSE06-D3(BJ), 0.28 eV (33%) in rev-vdW-DF2, 0.48 eV (56%) in RPBE. Of 5 differences over 0.3 eV between those cases, r²SCAN+rVV10 had the right sign in 3, and was off by 0.45 eV (55%) on average. One reference was measured in supercritical CO₂, and one is our slope through two measured rates. No barrier of a metal precursor, or on a nitride, was checked. As a rough test of energies, one molecule's ligand exchanges in r²SCAN+rVV10 released this share of a whole cycle's measured heat, which includes the film's condensation: 72% for Al₂O₃. These checks, and any counts of repeated searches, are from calculations in our DFT code, another code. On our DFT code's structures for 81 cases, VASP's barriers and energies differed from that code's by a mean 0.016 eV in r²SCAN+rVV10 (1.4% of their mean size), by 0.009 eV or less in HSE06-D3(BJ) and RPBE (under 1%), and by 0.031 eV in rev-vdW-DF2 (3%). In the 38 quickest of 64 cases that were repeated whole, r²SCAN+rVV10's values differed by a median 0.013 eV (1%). But three of those searches ended with another path or site, and had values up to fourfold, or 1.5 eV, apart. RPBE has no dispersion term, so can put a state that dispersion binds, as it does a large adsorbed molecule, far too high. The methods' agreement is therefore also counted without it. A value “on a cluster” is a hybrid's on the slab, corrected to the named method on a cluster that is cut from it, and so isn't independent of that hybrid's."}, {"for": ["Sn"], "about": "Plane-wave PAW DFT on slabs in VASP 6.6.1, with no zero-point terms. A learned potential proposed the structures, r²SCAN+rVV10 converged them, and any other method is a single point on those. This sort of step missed our check against measurements. Against 4 measured apparent activation energies, of silanes with silica's OH and of water with Al–CH₃, with zero-point terms added, r²SCAN+rVV10 was off by 0.27 eV on average (31% of their mean size), and too low in 2. On the same structures the error was 0.26 eV (30%) in HSE06-D3(BJ), 0.28 eV (33%) in rev-vdW-DF2, 0.48 eV (56%) in RPBE. Of 5 differences over 0.3 eV between those cases, r²SCAN+rVV10 had the right sign in 3, and was off by 0.45 eV (55%) on average. One reference was measured in supercritical CO₂, and one is our slope through two measured rates. No barrier of a metal precursor, or on a nitride, was checked. As a rough test of energies, one molecule's ligand exchanges in r²SCAN+rVV10 released this share of a whole cycle's measured heat, which includes the film's condensation: 72% for Al₂O₃. These checks, and any counts of repeated searches, are from calculations in our DFT code, another code. On our DFT code's structures for 81 cases, VASP's barriers and energies differed from that code's by a mean 0.016 eV in r²SCAN+rVV10 (1.4% of their mean size), by 0.009 eV or less in HSE06-D3(BJ) and RPBE (under 1%), and by 0.031 eV in rev-vdW-DF2 (3%). In the 38 quickest of 64 cases that were repeated whole, r²SCAN+rVV10's values differed by a median 0.013 eV (1%). But three of those searches ended with another path or site, and had values up to fourfold, or 1.5 eV, apart. RPBE has no dispersion term, so can put a state that dispersion binds, as it does a large adsorbed molecule, far too high. The methods' agreement is therefore also counted without it."}], "members": [{"member": "Ge", "note": "Its own record lists a doubt.", "r²SCAN+rVV10": 0.75, "CCSD(T) on a cluster": 1.08, "HSE06-D3(BJ)": 0.91, "rev-vdW-DF2": 0.79, "RPBE": 1.03, "ωB97M-V on a cluster": 0.96}, {"member": "Si", "note": "Its own record lists a doubt.", "r²SCAN+rVV10": 1.14, "CCSD(T) on a cluster": 1.49, "HSE06-D3(BJ)": 1.36, "rev-vdW-DF2": 1.14, "RPBE": 1.65, "ωB97M-V on a cluster": 1.42}, {"member": "Sn", "r²SCAN+rVV10": 0.35, "HSE06-D3(BJ)": 0.43, "rev-vdW-DF2": 0.38, "RPBE": 0.42}, {"member": "Ti", "r²SCAN+rVV10": 0.32, "CCSD(T) on a cluster": 0.46, "HSE06-D3(BJ)": 0.36, "rev-vdW-DF2": 0.31, "RPBE": 0.27, "ωB97M-V on a cluster": 0.47}], "agreement": {"margin": 0.03, "all methods but CCSD(T) on a cluster and RPBE and ωB97M-V on a cluster": {"on_each_member's_sign": {"agree": 4, "disagree": 0}, "on_each_pair's_order": {"agree": 5, "disagree": 0, "too_close_to_tell": 1}}, "all methods": {"on_each_member's_sign": {"agree": 4, "disagree": 0}, "on_each_pair's_order": {"agree": 5, "disagree": 0, "too_close_to_tell": 1}}, "HSE06-D3(BJ) against r²SCAN+rVV10": {"on_each_member's_sign": {"agree": 4, "disagree": 0}, "on_each_pair's_order": {"agree": 5, "disagree": 0, "too_close_to_tell": 1}, "mean_difference": 0.125, "mean_absolute_difference_as_percent_of_the_mean_size": 19.5, "mean_absolute_difference_in_changes_between_members_as_percent_of_their_mean_size": 21.7}, "rev-vdW-DF2 against r²SCAN+rVV10": {"on_each_member's_sign": {"agree": 4, "disagree": 0}, "on_each_pair's_order": {"agree": 5, "disagree": 0, "too_close_to_tell": 1}, "mean_difference": 0.015, "mean_absolute_difference_as_percent_of_the_mean_size": 3.1, "mean_absolute_difference_in_changes_between_members_as_percent_of_their_mean_size": 6.3}, "RPBE against r²SCAN+rVV10": {"on_each_member's_sign": {"agree": 4, "disagree": 0}, "on_each_pair's_order": {"agree": 5, "disagree": 0, "too_close_to_tell": 1}, "mean_difference": 0.203, "mean_absolute_difference_as_percent_of_the_mean_size": 35.5, "mean_absolute_difference_in_changes_between_members_as_percent_of_their_mean_size": 66.1}, "CCSD(T) on a cluster against r²SCAN+rVV10": {"on_each_member's_sign": {"agree": 3, "disagree": 0}, "on_each_pair's_order": {"agree": 3, "disagree": 0}, "mean_difference": 0.273, "mean_absolute_difference_as_percent_of_the_mean_size": 37.1, "mean_absolute_difference_in_changes_between_members_as_percent_of_their_mean_size": 25.6}, "ωB97M-V on a cluster against r²SCAN+rVV10": {"on_each_member's_sign": {"agree": 3, "disagree": 0}, "on_each_pair's_order": {"agree": 3, "disagree": 0}, "mean_difference": 0.213, "mean_absolute_difference_as_percent_of_the_mean_size": 29.0, "mean_absolute_difference_in_changes_between_members_as_percent_of_their_mean_size": 15.9}}}, {"quantity": "the largest rise on the whole way from the reactants to the products, any desorption included, in eV", "methods_and_checks": [{"for": ["Ge", "Si", "Ti"], "about": "Plane-wave PAW DFT on slabs in VASP 6.6.1, with no zero-point terms. A learned potential proposed the structures, r²SCAN+rVV10 converged them, and any other method is a single point on those. This sort of step missed our check against measurements. Against 4 measured apparent activation energies, of silanes with silica's OH and of water with Al–CH₃, with zero-point terms added, r²SCAN+rVV10 was off by 0.27 eV on average (31% of their mean size), and too low in 2. On the same structures the error was 0.26 eV (30%) in HSE06-D3(BJ), 0.28 eV (33%) in rev-vdW-DF2, 0.48 eV (56%) in RPBE. Of 5 differences over 0.3 eV between those cases, r²SCAN+rVV10 had the right sign in 3, and was off by 0.45 eV (55%) on average. One reference was measured in supercritical CO₂, and one is our slope through two measured rates. No barrier of a metal precursor, or on a nitride, was checked. As a rough test of energies, one molecule's ligand exchanges in r²SCAN+rVV10 released this share of a whole cycle's measured heat, which includes the film's condensation: 72% for Al₂O₃. These checks, and any counts of repeated searches, are from calculations in our DFT code, another code. On our DFT code's structures for 81 cases, VASP's barriers and energies differed from that code's by a mean 0.016 eV in r²SCAN+rVV10 (1.4% of their mean size), by 0.009 eV or less in HSE06-D3(BJ) and RPBE (under 1%), and by 0.031 eV in rev-vdW-DF2 (3%). In the 38 quickest of 64 cases that were repeated whole, r²SCAN+rVV10's values differed by a median 0.013 eV (1%). But three of those searches ended with another path or site, and had values up to fourfold, or 1.5 eV, apart. RPBE has no dispersion term, so can put a state that dispersion binds, as it does a large adsorbed molecule, far too high. The methods' agreement is therefore also counted without it. A value “on a cluster” is a hybrid's on the slab, corrected to the named method on a cluster that is cut from it, and so isn't independent of that hybrid's."}, {"for": ["Sn"], "about": "Plane-wave PAW DFT on slabs in VASP 6.6.1, with no zero-point terms. A learned potential proposed the structures, r²SCAN+rVV10 converged them, and any other method is a single point on those. This sort of step missed our check against measurements. Against 4 measured apparent activation energies, of silanes with silica's OH and of water with Al–CH₃, with zero-point terms added, r²SCAN+rVV10 was off by 0.27 eV on average (31% of their mean size), and too low in 2. On the same structures the error was 0.26 eV (30%) in HSE06-D3(BJ), 0.28 eV (33%) in rev-vdW-DF2, 0.48 eV (56%) in RPBE. Of 5 differences over 0.3 eV between those cases, r²SCAN+rVV10 had the right sign in 3, and was off by 0.45 eV (55%) on average. One reference was measured in supercritical CO₂, and one is our slope through two measured rates. No barrier of a metal precursor, or on a nitride, was checked. As a rough test of energies, one molecule's ligand exchanges in r²SCAN+rVV10 released this share of a whole cycle's measured heat, which includes the film's condensation: 72% for Al₂O₃. These checks, and any counts of repeated searches, are from calculations in our DFT code, another code. On our DFT code's structures for 81 cases, VASP's barriers and energies differed from that code's by a mean 0.016 eV in r²SCAN+rVV10 (1.4% of their mean size), by 0.009 eV or less in HSE06-D3(BJ) and RPBE (under 1%), and by 0.031 eV in rev-vdW-DF2 (3%). In the 38 quickest of 64 cases that were repeated whole, r²SCAN+rVV10's values differed by a median 0.013 eV (1%). But three of those searches ended with another path or site, and had values up to fourfold, or 1.5 eV, apart. RPBE has no dispersion term, so can put a state that dispersion binds, as it does a large adsorbed molecule, far too high. The methods' agreement is therefore also counted without it."}], "members": [{"member": "Ge", "note": "Its own record lists a doubt.", "r²SCAN+rVV10": 0.91, "CCSD(T) on a cluster": 1.08, "HSE06-D3(BJ)": 0.91, "rev-vdW-DF2": 0.88, "RPBE": 1.03, "ωB97M-V on a cluster": 0.96}, {"member": "Si", "note": "Its own record lists a doubt.", "r²SCAN+rVV10": 1.14, "CCSD(T) on a cluster": 1.49, "HSE06-D3(BJ)": 1.36, "rev-vdW-DF2": 1.14, "RPBE": 1.65, "ωB97M-V on a cluster": 1.42}, {"member": "Sn", "r²SCAN+rVV10": 1.04, "HSE06-D3(BJ)": 0.95, "rev-vdW-DF2": 0.98, "RPBE": 0.42}, {"member": "Ti", "r²SCAN+rVV10": 0.97, "CCSD(T) on a cluster": 0.92, "HSE06-D3(BJ)": 0.8, "rev-vdW-DF2": 0.85, "RPBE": 0.27, "ωB97M-V on a cluster": 0.86}], "agreement": {"margin": 0.03, "all methods but CCSD(T) on a cluster and RPBE and ωB97M-V on a cluster": {"on_each_member's_sign": {"agree": 4, "disagree": 0}, "on_each_pair's_order": {"agree": 5, "disagree": 1}}, "all methods": {"on_each_member's_sign": {"agree": 4, "disagree": 0}, "on_each_pair's_order": {"agree": 4, "disagree": 2}}, "HSE06-D3(BJ) against r²SCAN+rVV10": {"on_each_member's_sign": {"agree": 4, "disagree": 0}, "on_each_pair's_order": {"agree": 5, "disagree": 1}, "mean_difference": -0.01, "mean_absolute_difference_as_percent_of_the_mean_size": 11.8, "mean_absolute_difference_in_changes_between_members_as_percent_of_their_mean_size": 165.8}, "rev-vdW-DF2 against r²SCAN+rVV10": {"on_each_member's_sign": {"agree": 4, "disagree": 0}, "on_each_pair's_order": {"agree": 5, "disagree": 0, "too_close_to_tell": 1}, "mean_difference": -0.0525, "mean_absolute_difference_as_percent_of_the_mean_size": 5.2, "mean_absolute_difference_in_changes_between_members_as_percent_of_their_mean_size": 51.3}, "RPBE against r²SCAN+rVV10": {"on_each_member's_sign": {"agree": 4, "disagree": 0}, "on_each_pair's_order": {"agree": 4, "disagree": 2}, "mean_difference": -0.173, "mean_absolute_difference_as_percent_of_the_mean_size": 48.0, "mean_absolute_difference_in_changes_between_members_as_percent_of_their_mean_size": 575.0}, "CCSD(T) on a cluster against r²SCAN+rVV10": {"on_each_member's_sign": {"agree": 3, "disagree": 0}, "on_each_pair's_order": {"agree": 2, "disagree": 1}, "mean_difference": 0.157, "mean_absolute_difference_as_percent_of_the_mean_size": 18.9, "mean_absolute_difference_in_changes_between_members_as_percent_of_their_mean_size": 173.9}, "ωB97M-V on a cluster against r²SCAN+rVV10": {"on_each_member's_sign": {"agree": 3, "disagree": 0}, "on_each_pair's_order": {"agree": 2, "disagree": 1}, "mean_difference": 0.0733, "mean_absolute_difference_as_percent_of_the_mean_size": 14.6, "mean_absolute_difference_in_changes_between_members_as_percent_of_their_mean_size": 169.6}}}, {"quantity": "the saddle's energy from the gas, in eV", "methods_and_checks": [{"for": ["Ge", "Si", "Ti"], "about": "Plane-wave PAW DFT on slabs in VASP 6.6.1, with no zero-point terms. A learned potential proposed the structures, r²SCAN+rVV10 converged them, and any other method is a single point on those. This sort of step missed our check against measurements. Against 4 measured apparent activation energies, of silanes with silica's OH and of water with Al–CH₃, with zero-point terms added, r²SCAN+rVV10 was off by 0.27 eV on average (31% of their mean size), and too low in 2. On the same structures the error was 0.26 eV (30%) in HSE06-D3(BJ), 0.28 eV (33%) in rev-vdW-DF2, 0.48 eV (56%) in RPBE. Of 5 differences over 0.3 eV between those cases, r²SCAN+rVV10 had the right sign in 3, and was off by 0.45 eV (55%) on average. One reference was measured in supercritical CO₂, and one is our slope through two measured rates. No barrier of a metal precursor, or on a nitride, was checked. As a rough test of energies, one molecule's ligand exchanges in r²SCAN+rVV10 released this share of a whole cycle's measured heat, which includes the film's condensation: 72% for Al₂O₃. These checks, and any counts of repeated searches, are from calculations in our DFT code, another code. On our DFT code's structures for 81 cases, VASP's barriers and energies differed from that code's by a mean 0.016 eV in r²SCAN+rVV10 (1.4% of their mean size), by 0.009 eV or less in HSE06-D3(BJ) and RPBE (under 1%), and by 0.031 eV in rev-vdW-DF2 (3%). In the 38 quickest of 64 cases that were repeated whole, r²SCAN+rVV10's values differed by a median 0.013 eV (1%). But three of those searches ended with another path or site, and had values up to fourfold, or 1.5 eV, apart. RPBE has no dispersion term, so can put a state that dispersion binds, as it does a large adsorbed molecule, far too high. The methods' agreement is therefore also counted without it. A value “on a cluster” is a hybrid's on the slab, corrected to the named method on a cluster that is cut from it, and so isn't independent of that hybrid's."}, {"for": ["Sn"], "about": "Plane-wave PAW DFT on slabs in VASP 6.6.1, with no zero-point terms. A learned potential proposed the structures, r²SCAN+rVV10 converged them, and any other method is a single point on those. This sort of step missed our check against measurements. Against 4 measured apparent activation energies, of silanes with silica's OH and of water with Al–CH₃, with zero-point terms added, r²SCAN+rVV10 was off by 0.27 eV on average (31% of their mean size), and too low in 2. On the same structures the error was 0.26 eV (30%) in HSE06-D3(BJ), 0.28 eV (33%) in rev-vdW-DF2, 0.48 eV (56%) in RPBE. Of 5 differences over 0.3 eV between those cases, r²SCAN+rVV10 had the right sign in 3, and was off by 0.45 eV (55%) on average. One reference was measured in supercritical CO₂, and one is our slope through two measured rates. No barrier of a metal precursor, or on a nitride, was checked. As a rough test of energies, one molecule's ligand exchanges in r²SCAN+rVV10 released this share of a whole cycle's measured heat, which includes the film's condensation: 72% for Al₂O₃. These checks, and any counts of repeated searches, are from calculations in our DFT code, another code. On our DFT code's structures for 81 cases, VASP's barriers and energies differed from that code's by a mean 0.016 eV in r²SCAN+rVV10 (1.4% of their mean size), by 0.009 eV or less in HSE06-D3(BJ) and RPBE (under 1%), and by 0.031 eV in rev-vdW-DF2 (3%). In the 38 quickest of 64 cases that were repeated whole, r²SCAN+rVV10's values differed by a median 0.013 eV (1%). But three of those searches ended with another path or site, and had values up to fourfold, or 1.5 eV, apart. RPBE has no dispersion term, so can put a state that dispersion binds, as it does a large adsorbed molecule, far too high. The methods' agreement is therefore also counted without it."}], "members": [{"member": "Ge", "note": "Its own record lists a doubt.", "r²SCAN+rVV10": -0.02, "CCSD(T) on a cluster": 0.33, "HSE06-D3(BJ)": 0.15, "rev-vdW-DF2": 0.07, "RPBE": 0.64, "ωB97M-V on a cluster": 0.21}, {"member": "Si", "note": "Its own record lists a doubt.", "r²SCAN+rVV10": 0.38, "CCSD(T) on a cluster": 0.74, "HSE06-D3(BJ)": 0.6, "rev-vdW-DF2": 0.43, "RPBE": 1.27, "ωB97M-V on a cluster": 0.67}, {"member": "Sn", "r²SCAN+rVV10": -0.63, "HSE06-D3(BJ)": -0.44, "rev-vdW-DF2": -0.51, "RPBE": 0.09}, {"member": "Ti", "r²SCAN+rVV10": -0.48, "CCSD(T) on a cluster": -0.28, "HSE06-D3(BJ)": -0.38, "rev-vdW-DF2": -0.41, "RPBE": -0.02, "ωB97M-V on a cluster": -0.27}], "agreement": {"margin": 0.03, "all methods but CCSD(T) on a cluster and RPBE and ωB97M-V on a cluster": {"on_each_member's_sign": {"agree": 3, "disagree": 0, "too_close_to_tell": 1}, "on_each_pair's_order": {"agree": 6, "disagree": 0}}, "all methods": {"on_each_member's_sign": {"agree": 1, "disagree": 1, "too_close_to_tell": 2}, "on_each_pair's_order": {"agree": 5, "disagree": 1}}, "HSE06-D3(BJ) against r²SCAN+rVV10": {"on_each_member's_sign": {"agree": 3, "disagree": 0, "too_close_to_tell": 1}, "on_each_pair's_order": {"agree": 6, "disagree": 0}, "mean_difference": 0.17, "mean_absolute_difference_as_percent_of_the_mean_size": 45.0, "mean_absolute_difference_in_changes_between_members_as_percent_of_their_mean_size": 10.9}, "rev-vdW-DF2 against r²SCAN+rVV10": {"on_each_member's_sign": {"agree": 3, "disagree": 0, "too_close_to_tell": 1}, "on_each_pair's_order": {"agree": 6, "disagree": 0}, "mean_difference": 0.0825, "mean_absolute_difference_as_percent_of_the_mean_size": 21.9, "mean_absolute_difference_in_changes_between_members_as_percent_of_their_mean_size": 6.6}, "RPBE against r²SCAN+rVV10": {"on_each_member's_sign": {"agree": 1, "disagree": 1, "too_close_to_tell": 2}, "on_each_pair's_order": {"agree": 5, "disagree": 1}, "mean_difference": 0.682, "mean_absolute_difference_as_percent_of_the_mean_size": 180.8, "mean_absolute_difference_in_changes_between_members_as_percent_of_their_mean_size": 38.7}, "CCSD(T) on a cluster against r²SCAN+rVV10": {"on_each_member's_sign": {"agree": 2, "disagree": 0, "too_close_to_tell": 1}, "on_each_pair's_order": {"agree": 3, "disagree": 0}, "mean_difference": 0.303, "mean_absolute_difference_as_percent_of_the_mean_size": 103.4, "mean_absolute_difference_in_changes_between_members_as_percent_of_their_mean_size": 18.6}, "ωB97M-V on a cluster against r²SCAN+rVV10": {"on_each_member's_sign": {"agree": 2, "disagree": 0, "too_close_to_tell": 1}, "on_each_pair's_order": {"agree": 3, "disagree": 0}, "mean_difference": 0.243, "mean_absolute_difference_as_percent_of_the_mean_size": 83.0, "mean_absolute_difference_in_changes_between_members_as_percent_of_their_mean_size": 9.3}}}, {"quantity": "the adsorption energy, in eV", "methods_and_checks": [{"for": ["Ge", "Si", "Ti"], "about": "Plane-wave PAW DFT on slabs in VASP 6.6.1, with no zero-point terms. A learned potential proposed the structures, r²SCAN+rVV10 converged them, and any other method is a single point on those. This sort of step missed our check against measurements. Against 4 measured apparent activation energies, of silanes with silica's OH and of water with Al–CH₃, with zero-point terms added, r²SCAN+rVV10 was off by 0.27 eV on average (31% of their mean size), and too low in 2. On the same structures the error was 0.26 eV (30%) in HSE06-D3(BJ), 0.28 eV (33%) in rev-vdW-DF2, 0.48 eV (56%) in RPBE. Of 5 differences over 0.3 eV between those cases, r²SCAN+rVV10 had the right sign in 3, and was off by 0.45 eV (55%) on average. One reference was measured in supercritical CO₂, and one is our slope through two measured rates. No barrier of a metal precursor, or on a nitride, was checked. As a rough test of energies, one molecule's ligand exchanges in r²SCAN+rVV10 released this share of a whole cycle's measured heat, which includes the film's condensation: 72% for Al₂O₃. These checks, and any counts of repeated searches, are from calculations in our DFT code, another code. On our DFT code's structures for 81 cases, VASP's barriers and energies differed from that code's by a mean 0.016 eV in r²SCAN+rVV10 (1.4% of their mean size), by 0.009 eV or less in HSE06-D3(BJ) and RPBE (under 1%), and by 0.031 eV in rev-vdW-DF2 (3%). In the 38 quickest of 64 cases that were repeated whole, r²SCAN+rVV10's values differed by a median 0.013 eV (1%). But three of those searches ended with another path or site, and had values up to fourfold, or 1.5 eV, apart. RPBE has no dispersion term, so can put a state that dispersion binds, as it does a large adsorbed molecule, far too high. The methods' agreement is therefore also counted without it. A value “on a cluster” is a hybrid's on the slab, corrected to the named method on a cluster that is cut from it, and so isn't independent of that hybrid's."}, {"for": ["Sn"], "about": "Plane-wave PAW DFT on slabs in VASP 6.6.1, with no zero-point terms. A learned potential proposed the structures, r²SCAN+rVV10 converged them, and any other method is a single point on those. This sort of step missed our check against measurements. Against 4 measured apparent activation energies, of silanes with silica's OH and of water with Al–CH₃, with zero-point terms added, r²SCAN+rVV10 was off by 0.27 eV on average (31% of their mean size), and too low in 2. On the same structures the error was 0.26 eV (30%) in HSE06-D3(BJ), 0.28 eV (33%) in rev-vdW-DF2, 0.48 eV (56%) in RPBE. Of 5 differences over 0.3 eV between those cases, r²SCAN+rVV10 had the right sign in 3, and was off by 0.45 eV (55%) on average. One reference was measured in supercritical CO₂, and one is our slope through two measured rates. No barrier of a metal precursor, or on a nitride, was checked. As a rough test of energies, one molecule's ligand exchanges in r²SCAN+rVV10 released this share of a whole cycle's measured heat, which includes the film's condensation: 72% for Al₂O₃. These checks, and any counts of repeated searches, are from calculations in our DFT code, another code. On our DFT code's structures for 81 cases, VASP's barriers and energies differed from that code's by a mean 0.016 eV in r²SCAN+rVV10 (1.4% of their mean size), by 0.009 eV or less in HSE06-D3(BJ) and RPBE (under 1%), and by 0.031 eV in rev-vdW-DF2 (3%). In the 38 quickest of 64 cases that were repeated whole, r²SCAN+rVV10's values differed by a median 0.013 eV (1%). But three of those searches ended with another path or site, and had values up to fourfold, or 1.5 eV, apart. RPBE has no dispersion term, so can put a state that dispersion binds, as it does a large adsorbed molecule, far too high. The methods' agreement is therefore also counted without it."}], "members": [{"member": "Ge", "note": "Its own record lists a doubt.", "r²SCAN+rVV10": -0.78, "CCSD(T) on a cluster": -0.75, "HSE06-D3(BJ)": -0.76, "rev-vdW-DF2": -0.72, "RPBE": -0.39, "ωB97M-V on a cluster": -0.75}, {"member": "Si", "note": "Its own record lists a doubt.", "r²SCAN+rVV10": -0.76, "CCSD(T) on a cluster": -0.75, "HSE06-D3(BJ)": -0.75, "rev-vdW-DF2": -0.71, "RPBE": -0.38, "ωB97M-V on a cluster": -0.75}, {"member": "Sn", "r²SCAN+rVV10": -0.98, "HSE06-D3(BJ)": -0.87, "rev-vdW-DF2": -0.89, "RPBE": -0.33}, {"member": "Ti", "r²SCAN+rVV10": -0.8, "CCSD(T) on a cluster": -0.74, "HSE06-D3(BJ)": -0.74, "rev-vdW-DF2": -0.72, "RPBE": -0.29, "ωB97M-V on a cluster": -0.74}], "agreement": {"margin": 0.03, "all methods but CCSD(T) on a cluster and RPBE and ωB97M-V on a cluster": {"on_each_member's_sign": {"agree": 4, "disagree": 0}, "on_each_pair's_order": {"agree": 3, "disagree": 0, "too_close_to_tell": 3}}, "all methods": {"on_each_member's_sign": {"agree": 4, "disagree": 0}, "on_each_pair's_order": {"agree": 1, "disagree": 3, "too_close_to_tell": 2}}, "HSE06-D3(BJ) against r²SCAN+rVV10": {"on_each_member's_sign": {"agree": 4, "disagree": 0}, "on_each_pair's_order": {"agree": 3, "disagree": 0, "too_close_to_tell": 3}, "mean_difference": 0.05, "mean_absolute_difference_as_percent_of_the_mean_size": 6.0, "mean_absolute_difference_in_changes_between_members_as_percent_of_their_mean_size": 50.0}, "rev-vdW-DF2 against r²SCAN+rVV10": {"on_each_member's_sign": {"agree": 4, "disagree": 0}, "on_each_pair's_order": {"agree": 3, "disagree": 0, "too_close_to_tell": 3}, "mean_difference": 0.07, "mean_absolute_difference_as_percent_of_the_mean_size": 8.4, "mean_absolute_difference_in_changes_between_members_as_percent_of_their_mean_size": 20.6}, "RPBE against r²SCAN+rVV10": {"on_each_member's_sign": {"agree": 4, "disagree": 0}, "on_each_pair's_order": {"agree": 1, "disagree": 3, "too_close_to_tell": 2}, "mean_difference": 0.482, "mean_absolute_difference_as_percent_of_the_mean_size": 58.1, "mean_absolute_difference_in_changes_between_members_as_percent_of_their_mean_size": 136.8}, "CCSD(T) on a cluster against r²SCAN+rVV10": {"on_each_member's_sign": {"agree": 3, "disagree": 0}, "on_each_pair's_order": {"agree": 0, "disagree": 0, "too_close_to_tell": 3}, "mean_difference": 0.0333, "mean_absolute_difference_as_percent_of_the_mean_size": 4.3, "mean_absolute_difference_in_changes_between_members_as_percent_of_their_mean_size": null}, "ωB97M-V on a cluster against r²SCAN+rVV10": {"on_each_member's_sign": {"agree": 3, "disagree": 0}, "on_each_pair's_order": {"agree": 0, "disagree": 0, "too_close_to_tell": 3}, "mean_difference": 0.0333, "mean_absolute_difference_as_percent_of_the_mean_size": 4.3, "mean_absolute_difference_in_changes_between_members_as_percent_of_their_mean_size": null}}}, {"quantity": "the reaction energy, in eV", "methods_and_checks": [{"for": ["Ge", "Si", "Ti"], "about": "Plane-wave PAW DFT on slabs in VASP 6.6.1, with no zero-point terms. A learned potential proposed the structures, r²SCAN+rVV10 converged them, and any other method is a single point on those. This sort of step missed our check against measurements. Against 4 measured apparent activation energies, of silanes with silica's OH and of water with Al–CH₃, with zero-point terms added, r²SCAN+rVV10 was off by 0.27 eV on average (31% of their mean size), and too low in 2. On the same structures the error was 0.26 eV (30%) in HSE06-D3(BJ), 0.28 eV (33%) in rev-vdW-DF2, 0.48 eV (56%) in RPBE. Of 5 differences over 0.3 eV between those cases, r²SCAN+rVV10 had the right sign in 3, and was off by 0.45 eV (55%) on average. One reference was measured in supercritical CO₂, and one is our slope through two measured rates. No barrier of a metal precursor, or on a nitride, was checked. As a rough test of energies, one molecule's ligand exchanges in r²SCAN+rVV10 released this share of a whole cycle's measured heat, which includes the film's condensation: 72% for Al₂O₃. These checks, and any counts of repeated searches, are from calculations in our DFT code, another code. On our DFT code's structures for 81 cases, VASP's barriers and energies differed from that code's by a mean 0.016 eV in r²SCAN+rVV10 (1.4% of their mean size), by 0.009 eV or less in HSE06-D3(BJ) and RPBE (under 1%), and by 0.031 eV in rev-vdW-DF2 (3%). In the 38 quickest of 64 cases that were repeated whole, r²SCAN+rVV10's values differed by a median 0.013 eV (1%). But three of those searches ended with another path or site, and had values up to fourfold, or 1.5 eV, apart. RPBE has no dispersion term, so can put a state that dispersion binds, as it does a large adsorbed molecule, far too high. The methods' agreement is therefore also counted without it. A value “on a cluster” is a hybrid's on the slab, corrected to the named method on a cluster that is cut from it, and so isn't independent of that hybrid's."}, {"for": ["Sn"], "about": "Plane-wave PAW DFT on slabs in VASP 6.6.1, with no zero-point terms. A learned potential proposed the structures, r²SCAN+rVV10 converged them, and any other method is a single point on those. This sort of step missed our check against measurements. Against 4 measured apparent activation energies, of silanes with silica's OH and of water with Al–CH₃, with zero-point terms added, r²SCAN+rVV10 was off by 0.27 eV on average (31% of their mean size), and too low in 2. On the same structures the error was 0.26 eV (30%) in HSE06-D3(BJ), 0.28 eV (33%) in rev-vdW-DF2, 0.48 eV (56%) in RPBE. Of 5 differences over 0.3 eV between those cases, r²SCAN+rVV10 had the right sign in 3, and was off by 0.45 eV (55%) on average. One reference was measured in supercritical CO₂, and one is our slope through two measured rates. No barrier of a metal precursor, or on a nitride, was checked. As a rough test of energies, one molecule's ligand exchanges in r²SCAN+rVV10 released this share of a whole cycle's measured heat, which includes the film's condensation: 72% for Al₂O₃. These checks, and any counts of repeated searches, are from calculations in our DFT code, another code. On our DFT code's structures for 81 cases, VASP's barriers and energies differed from that code's by a mean 0.016 eV in r²SCAN+rVV10 (1.4% of their mean size), by 0.009 eV or less in HSE06-D3(BJ) and RPBE (under 1%), and by 0.031 eV in rev-vdW-DF2 (3%). In the 38 quickest of 64 cases that were repeated whole, r²SCAN+rVV10's values differed by a median 0.013 eV (1%). But three of those searches ended with another path or site, and had values up to fourfold, or 1.5 eV, apart. RPBE has no dispersion term, so can put a state that dispersion binds, as it does a large adsorbed molecule, far too high. The methods' agreement is therefore also counted without it."}], "members": [{"member": "Ge", "note": "Its own record lists a doubt.", "r²SCAN+rVV10": 0.04, "HSE06-D3(BJ)": 0.04, "rev-vdW-DF2": 0.06, "RPBE": -0.08}, {"member": "Si", "note": "Its own record lists a doubt.", "r²SCAN+rVV10": 0.0, "HSE06-D3(BJ)": 0.01, "rev-vdW-DF2": 0.04, "RPBE": -0.06}, {"member": "Sn", "r²SCAN+rVV10": 0.01, "HSE06-D3(BJ)": -0.02, "rev-vdW-DF2": 0.01, "RPBE": -0.23}, {"member": "Ti", "note": "In HSE06-D3(BJ) and RPBE another of its products lies lower.", "r²SCAN+rVV10": 0.09, "HSE06-D3(BJ)": 0.12, "rev-vdW-DF2": 0.14, "RPBE": 0.07}], "agreement": {"margin": 0.03, "all methods but RPBE": {"on_each_member's_sign": {"agree": 2, "disagree": 0, "too_close_to_tell": 2}, "on_each_pair's_order": {"agree": 3, "disagree": 0, "too_close_to_tell": 3}}, "all methods": {"on_each_member's_sign": {"agree": 1, "disagree": 2, "too_close_to_tell": 1}, "on_each_pair's_order": {"agree": 3, "disagree": 0, "too_close_to_tell": 3}}, "HSE06-D3(BJ) against r²SCAN+rVV10": {"on_each_member's_sign": {"agree": 2, "disagree": 0, "too_close_to_tell": 2}, "on_each_pair's_order": {"agree": 3, "disagree": 0, "too_close_to_tell": 3}, "mean_difference": 0.0025, "mean_absolute_difference_as_percent_of_the_mean_size": 50.0, "mean_absolute_difference_in_changes_between_members_as_percent_of_their_mean_size": 63.3}, "rev-vdW-DF2 against r²SCAN+rVV10": {"on_each_member's_sign": {"agree": 2, "disagree": 0, "too_close_to_tell": 2}, "on_each_pair's_order": {"agree": 3, "disagree": 0, "too_close_to_tell": 3}, "mean_difference": 0.0275, "mean_absolute_difference_as_percent_of_the_mean_size": 78.6, "mean_absolute_difference_in_changes_between_members_as_percent_of_their_mean_size": 56.7}, "RPBE against r²SCAN+rVV10": {"on_each_member's_sign": {"agree": 1, "disagree": 1, "too_close_to_tell": 2}, "on_each_pair's_order": {"agree": 3, "disagree": 0, "too_close_to_tell": 3}, "mean_difference": -0.11, "mean_absolute_difference_as_percent_of_the_mean_size": 314.3, "mean_absolute_difference_in_changes_between_members_as_percent_of_their_mean_size": 240.0}}}]}